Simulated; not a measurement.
{"material": "amorphous Ti₅₆Ta₂₅Bi₁₉ oxide", "nominal_atomic_percent": {"Bi": 6.27, "O": 67.0, "Ta": 8.25, "Ti": 18.48}, "how_its_cells_were_made": "The learned potential PET-MAD-S 1.6 cooled 6 melts of about 97 atoms (starting temperature 3700 to 4500 K) at 81 to 99 K/ps, with its pressure corrected to DFT's, to 45% of their starting temperature, and then to 300 K in a few ps. VASP, in r²SCAN+rVV10 without spin, then relaxed each glass's atoms and volume at 0 K. Springs kept the hot anions from pairing. So fast a quench leaves more disorder than a real glass has, and the composition may really crystallise or unmix.", "cell": "Number 5 of 5. One cell's values scatter about the glass's.", "atoms_in_the_cell": {"Bi": 6, "O": 65, "Ta": 8, "Ti": 18}, "structure": {"method": "A learned potential's quench, last relaxed in r²SCAN+rVV10 by our DFT code.", "cubic_cell_side_angstrom": 10.788, "positions_angstrom": {"Bi": [[1.08, 10.3, 5.68], [10.16, 0.98, 0.08], [0.6, 4.8, 1.81], [4.87, 2.13, 2.38], [0.78, 3.42, 5.66], [6.79, 9.69, 6.01]], "O": [[3.32, 7.68, 4.76], [1.22, 6.9, 6.21], [5.25, 2.34, 10.68], [1.79, 9.43, 3.44], [6.93, 4.66, 9.68], [6.94, 3.66, 1.75], [1.05, 10.78, 1.43], [2.05, 9.01, 7.39], [7.61, 6.12, 0.82], [3.16, 10.32, 5.5], [9.42, 5.89, 5.61], [1.64, 8.59, 0.26], [3.7, 6.17, 7.2], [8.81, 10.58, 7.46], [0.03, 4.77, 10.46], [10.05, 1.9, 8.44], [8.39, 6.13, 7.98], [9.79, 9.19, 1.9], [1.51, 2.72, 9.52], [0.13, 2.54, 1.99], [5.52, 9.79, 4.28], [5.43, 5.94, 2.75], [2.79, 3.75, 6.14], [2.23, 6.94, 2.51], [6.12, 8.09, 10.61], [0.3, 4.79, 7.57], [7.33, 8.53, 8.43], [9.15, 0.83, 2.03], [1.86, 6.48, 9.27], [5.59, 6.7, 8.79], [7.09, 1.22, 6.14], [8.32, 6.86, 3.1], [9.36, 4.49, 2.5], [3.59, 8.26, 9.2], [10.61, 7.91, 8.62], [10.63, 6.93, 1.43], [7.27, 7.23, 5.59], [3.15, 0.69, 9.08], [8.82, 7.72, 10.23], [1.25, 4.99, 4.18], [2.76, 2.84, 2.04], [0.57, 10.28, 9.14], [1.39, 1.32, 6.87], [8.67, 2.65, 0.31], [4.98, 8.54, 6.97], [7.12, 1.9, 9.07], [7.43, 8.8, 1.72], [3.35, 4.49, 8.94], [5.69, 10.65, 8.02], [7.93, 2.24, 3.79], [3.97, 6.14, 0.36], [6.45, 0.22, 2.01], [5.96, 4.51, 6.42], [8.45, 9.5, 4.28], [9.67, 8.27, 6.36], [4.4, 8.65, 2.05], [4.73, 2.59, 7.79], [8.31, 3.34, 6.65], [1.14, 1.46, 4.33], [8.74, 10.33, 10.15], [7.37, 4.71, 4.4], [5.17, 10.33, 10.37], [3.5, 0.49, 2.84], [5.17, 2.61, 4.48], [0.04, 7.67, 3.92]], "Ta": [[1.25, 4.58, 9.14], [5.42, 8.9, 8.92], [6.85, 2.9, 5.21], [4.92, 1.29, 9.07], [8.38, 1.7, 7.7], [0.85, 8.67, 1.96], [7.34, 6.58, 9.63], [1.68, 1.4, 2.55]], "Ti": [[3.34, 7.87, 6.59], [1.5, 8.57, 9.19], [5.79, 9.47, 1.12], [3.77, 6.29, 9.33], [7.6, 5.62, 6.25], [9.09, 9.27, 8.79], [6.96, 3.18, 10.62], [10.34, 6.73, 7.1], [1.58, 6.77, 4.4], [1.4, 1.13, 8.62], [4.03, 6.84, 2.0], [8.89, 7.5, 1.3], [7.2, 5.4, 2.66], [4.16, 4.27, 7.11], [8.12, 10.26, 2.63], [9.05, 7.65, 4.69], [8.79, 2.79, 2.23], [3.78, 9.69, 3.95]]}}, "density": {"method": "The volume that VASP's r²SCAN+rVV10 gave after the learned potential's quench.", "known_error": "It was 4% from the measured density (root mean square) in 45 oxide glasses and dense films.", "g_per_cm3": 6.09}, "thermal_conductivity": {"method": "Calculated by the harmonic theory of Allen and Feldman, in r²SCAN+rVV10 without spin, by our plane-wave PAW DFT code. That relaxed the cell's atoms again at its volume, to 0.003 eV/Å, and found its force constants by perturbation theory, at 500 eV and Γ. They were interpolated to 4×4×4 wavevectors, with the long-ranged forces of the Born charges. A mode's diffusivity sums its couplings to the others by the heat flux, and we gave that sum's delta function a Gaussian's standard deviation of 1.2 meV, which is four spacings of the lower half of the modes. The modes have Bose–Einstein statistics, and the structure is frozen at every temperature. Anharmonicity, the long free paths of sound waves, any electrons' heat and a film's interfaces are left out.", "known_error": "It usually reads low, and it failed its check on films. For about 55 bulk oxide glasses at room temperature, it gave a median 0.8 of the measured value, and 0.65 to 1.1 for eight in ten. About a quarter of those were measured as diffusivities, which we multiplied by our own heat capacities. For 19 oxide and nitride films the median was 0.8 too, but that range was 0.5 to 1.6, and it predicted the changes between one laboratory's films no better than assuming none. In–Zn and In–Ga–Zn oxides read 0.45 to 0.75, and no oxide of Hf or Zr could be checked. Other temperatures are nearly unchecked, and the cold values can be much lower still, as Si₃N₄'s was at 100 K.", "at_300_k_w_per_m_k": 0.82, "along_x_y_and_z_at_300_k_w_per_m_k": [0.798, 0.795, 0.866], "by_temperature_w_per_m_k": {"100 K": 0.381, "150 K": 0.543, "200 K": 0.665, "250 K": 0.755, "300 K": 0.82, "400 K": 0.903, "500 K": 0.951, "600 K": 0.98}}, "dielectric_response": {"method": "Perturbation theory in r²SCAN+rVV10 by our DFT code, on a shifted 2×2×2 mesh, with the ions' part from the harmonic modes at Γ. One soft mode can dominate that part in a cell.", "known_error": "These weren't themselves checked against measurements. In 356 oxide cells both constants were a median 2% above those of a method in VASP, whose static constant erred by about 25% against measured oxides. That one was 1.6 to 1.8 times too high for five of nine films with much La or Zr, and only 0.4 to 0.6 of the four highest measured constants, those of Nb₂O₅, SrTa₂O₆, LaLuO₃ and a bismuth borate.", "electronic_dielectric_constant": 5.17, "static_dielectric_constant": 29.4, "mean_born_charges_e": {"Bi": 4.78, "O": -2.64, "Ta": 6.15, "Ti": 5.2}}, "notes_on_the_results": {"remarks": ["One melt gave no relaxation. The relaxation stalled."]}, "run_times": ["r²SCAN+rVV10 relaxation, perturbation theory with a field and Allen–Feldman sums in our DFT code (97 atoms): 566 s on 16 vCPUs (AMD EPYC)."]}